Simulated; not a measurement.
{"formula": "NdIr2", "space_group": "Fd-3m", "property": "relaxed structure and ground state", "method": {"name": "r²SCANh", "program": "our DFT code", "in_general": "The crystal is relaxed with density functional theory in our DFT code, a plane-wave PAW code, using r²SCANh, a hybrid of r²SCAN with a tenth of exact exchange, with spin. DFT starts from a learned potential's guess (PET-MAD or PET-OMat) where that lies near the starting structure, and from the starting structure too where the guess goes far. A few collinear magnetic orders are tried wherever a moment survives, and the relaxation keeps the starting symmetry unless such an order lowers it. All this is at 0 K, for perfectly ordered crystals, without zero-point energy, spin–orbit coupling, a Hubbard U or long-range dispersion forces. Here r²SCAN relaxes each crystal first and searches its magnetic orders. r²SCANh then relaxes it again on a coarser k-mesh, and its energy is corrected to the usual mesh by the change that r²SCAN shows between the two. That leaves an error of about 2 meV per atom in an insulator, and up to 20 in a metal. Where both functionals give a crystal no moments and a gap of over 0.15 eV, and r²SCAN shows that the coarser mesh displaces its structure, that is corrected in the same way.", "caveats": ["Holding 4f in the core can leave false steps in formation energy against La and Lu, which keep it in the valence. We haven't measured them in r²SCANh. A frozen 4f shell overstates the lanthanides' contraction. In our r²SCAN tests against measured cells, insulators' volumes were typically 2% too large with Pr or Nd and 1 to 2% too small with Dy to Tm, against 0.5% too large with Y, La or Lu.", "Our PAW files hold the 4f electrons of Nd in the core, as those of a trivalent ion, so its 4f moments and levels are left out unless a method treats that shell by name."]}, "notes": ["Nd is calculated as trivalent, with its 4f electrons held in the core, so their moment and levels are left out. Its PAW file is pslibrary's, regenerated by Quantum ESPRESSO 7.5's atomic code with an added f projector that was set by agreement with VASP.", "Holding 4f in the core can leave false steps in formation energy against La and Lu, which keep it in the valence. We haven't measured them in r²SCANh. A frozen 4f shell overstates the lanthanides' contraction. In our r²SCAN tests against measured cells, insulators' volumes were typically 2% too large with Pr or Nd and 1 to 2% too small with Dy to Tm, against 0.5% too large with Y, La or Lu.", "r²SCANh began from r²SCAN's result, and ran on a coarser k-mesh. Its energy is corrected to the usual mesh by the change that r²SCAN shows between the two, which in a metal leaves it uncertain by 5 to 20 meV per atom."], "structure": {"origin_choice": 2, "cell": {"a": 7.63}, "sites": [["Nd", "8a", 0.125, 0.125, 0.125], ["Ir", "16d", 0.5, 0.5, 0.5]], "relaxed_in": "r²SCANh", "starting_structure": "a measured one from the Crystallography Open Database", "before_relaxation": {"space_group": "Fd-3m", "origin_choice": 2, "cell": {"a": 7.605}, "sites": [["Nd", "8a", 0.125, 0.125, 0.125], ["Ir", "16d", 0.5, 0.5, 0.5]]}}, "values": {"volume_Å3_per_atom": 18.51, "density_g_per_cm3": 15.81, "formation_energy_eV_per_atom": -0.82, "band_gap_eV": 0.0, "magnetic_order_without_4f_moments": "none"}, "measured": ["Measured at an unlisted temperature: a = 7.605 Å (Lawrence et al., Physical Review B 29, 568, 1984; COD 1538594). The relaxed volume is 1.0% larger."], "notes_on_the_results": {"notes": ["Relaxed NdIr₂: space group Fd-3m, 6 atoms in the primitive cell, 18.51 Å³ per atom, 15.81 g/cm³", "Neighbours: Nd has 12 Ir at 3.16 Å and 4 Nd at 3.30 Å. Ir has 6 Ir at 2.70 Å and 6 Nd at 3.16 Å [icosahedron].", "Formation energy: −0.820 eV per atom, from double hcp Nd (space group P6_3/mmc) and fcc Ir (space group Fm-3m).", "Magnetism: no moments. Nd's 4f moment is left out, since its 4f electrons are held in the core. No lower state with moments came from a search in r²SCAN, or from a start with high spins in r²SCANh.", "r²SCAN had relaxed the crystal to 18.64 Å³ per atom.", "Band gap (r²SCANh): none, so it is a metal."]}, "run_times": {"this_calculation": ["Our DFT code, r²SCAN single point, 7 runs (6 atoms): from 3 s (5×5×5 k-mesh) to 5 s (7×7×7 k-mesh, spin-polarised, light settings) on 4 vCPUs (AMD EPYC), summing to 30 s.", "Our DFT code, r²SCAN relaxation (6 atoms, 7×7×7 k-mesh, 4 steps): 5 s on 4 vCPUs (AMD EPYC).", "Our DFT code, r²SCANh single point, 3 runs (6 atoms, 5×5×5 k-mesh): from 17 s to 83 s (spin-polarised) on 16 vCPUs, summing to 2.6 min.", "Our DFT code, r²SCANh relaxation (6 atoms, 5×5×5 k-mesh, 4 steps): 85 s on 16 vCPUs (AMD EPYC).", "Together these used 67 vCPU-minutes."]}}